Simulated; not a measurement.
{"pair": "Y–Ta", "atomic_numbers": [39, 73], "series": ["Short-range repulsion between Y and another atom", "Short-range repulsion between Ta and another atom"], "about": "The energy of two neutral atoms as they're pushed together, over that of the separate atoms in the same method. It sets how an ion scatters and slows in plasma etching, sputtering and implantation. Each value is that of the lowest electronic state found with the nuclei at rest. A real collision can be too fast to stay in that state, and can eject electrons, and in a solid the neighbours change the last few eV.", "method": "All-electron calculations in PySCF, spin-unrestricted, with scalar relativity (spin-free X2C), Gaussian nuclei, density fitting and no spin–orbit coupling. The basis is Dyall's uncontracted all-electron triple-zeta one, to which we added even-tempered diffuse functions, and d and f functions in its gaps. It has no counterpoise correction. Of the functionals, r²SCAN is the main one, and only ωB97M-V has a term for dispersion.", "search": "At each distance r²SCAN searched the spins and the numbers of filled σ, π, δ and φ orbitals, in the like double-zeta basis, with real orbitals and the symmetry C2v. It moved one electron at a time, tried the neighbouring distances' configurations and orbitals, and tried opposite spins on the two atoms. The other methods ranked up to twelve of its configurations within 2 eV of its lowest, in that basis. Its own lowest few and each of theirs were then run in the triple-zeta basis, where each method gives its lowest. They all start from r²SCAN's orbitals, so they can miss a state that it puts higher or lacks, as where Hartree–Fock would part the two spins further, or slide into another of the same symmetry. No solution's stability was tested, so one may be a saddle point, and too high. For each free atom, up to eight within 2 eV were run in every method. A d-block atom was also run from every high-spin filling of its s and d orbitals, and of their hybrids. Under about 100 eV, Hartree–Fock then made a like search of its own for the pair, and gives the lower of its two results. MP2 and CCSD(T) weren't run on that search's states.", "correlated_methods": "CCSD(T) is unrestricted MP2 in the triple-zeta basis, plus the difference between CCSD(T) and MP2 in the double-zeta one, without its highest empty orbitals. For the pair it's the lowest over the configurations that are lowest in r²SCAN, ωB97M-V or MP2. A run with an amplitude over 0.6 has broken down, and isn't counted, for the pair or for an atom. CCSD(T) also needs the same Hartree–Fock determinant in both bases. So under 100 eV it isn't given where a jump in the difference between their MP2 correlation energies suggests otherwise, as at about 0.2% of points. MP2 and CCSD(T) correlate the outer 38 of the 112 electrons, and are given only at distances where a gap still lies between those and the rest. In MP2 tests of four heavy pairs that freeze shallow shells, that raised the repulsion by up to 4% at 20 to 110 eV, and by up to 16% at a few eV.", "formulas": "ZBL, Kr–C and Molière aren't calculations of this pair. They're the general screened Coulomb formulas that simulators of sputtering and implantation use, with the last two on Firsov's screening length, as in SDTrimSP's manual (Mutzke et al., report IPP 2019-02).", "numerical_checks": "A sample of 89 pairs was searched again, about twice as widely. Atoms with open d shells are the hardest to search, and there is one such atom in 39 of those pairs, and two in 14. Of the sample's 1845 distances, the second search was over 0.05 eV lower at 5 (at worst by 0.08 eV, for Mg–La at 2.2 Å, or 4% of its energy of 2.11 eV), and the first at 4 (at worst by 0.12 eV, for Br–Zr at 2 Å, or 7.1% of its energy of -1.67 eV). At 24 test geometries of 12 pairs, a much finer grid, exact integrals on the same density, and dropping fewer nearly dependent functions each moved r²SCAN's repulsion by at most 0.004 eV, and at most 0.7%.", "lab_check": "This sort of pair hasn't been checked against measurements, which we have only for pairs of noble gases. Pairs of noble gases missed our check against 26 curves of 14 pairs, which were fitted to the scattering of fast beams between 1954 and 1974, and mostly come from one review (Leonas, Sov. Phys. Usp. 15, 266 (1973)). At the middles of those curves, from 0.4 to 78 eV, r²SCAN's closest approach is off by a mean 5.4% (the mark was 5%, the signed mean is +3.7% and the worst 13%), CCSD(T)'s by 5.4% and the ZBL formula's by 9.7%. In its changes between pairs, of a mean 0.61 Å, r²SCAN is off by 21% (the mark was a third), with the right sign in 219 of the 222 over 0.1 Å.", "doubts": ["All the methods lack spin–orbit coupling, which is strong in Ta. In rough tests of six pairs with W, Pt, Pb or Bi (smeared r²SCAN without spin, in the double-zeta basis), it raised the repulsion by 8 to 48% at 2 to 5 eV, and moved it by up to 5% near 35 eV, and by at most 0.6% over 200 eV. So the last few eV are probably too low, and the free atom's spin needn't be the real one's.", "Some of these results are doubtful; see the notes after them."], "free_atoms_in_r²SCAN": {"Y": {"spin": 1, "highest_filled_level_eV": -3.2}, "Ta": {"spin": 3, "highest_filled_level_eV": -4.72}}, "energies_eV": [{"distance_Å": 0.35, "r²SCAN": 9612.1, "LDA": 9592.3, "PBE0": 9606.8, "ωB97M-V": 9612.6, "Hartree–Fock": 9616.2, "ZBL": 10590.8, "Kr–C": 9565.2, "Molière": 10915.0}, {"distance_Å": 0.4, "r²SCAN": 6592.0, "LDA": 6574.8, "PBE0": 6588.2, "ωB97M-V": 6592.8, "Hartree–Fock": 6598.8, "MP2": 6596.6, "CCSD(T)": 6598.1, "ZBL": 7285.7, "Kr–C": 6520.0, "Molière": 7782.9}, {"distance_Å": 0.45, "r²SCAN": 4642.4, "LDA": 4627.9, "PBE0": 4639.6, "ωB97M-V": 4643.2, "Hartree–Fock": 4649.5, "MP2": 4646.1, "CCSD(T)": 4648.0, "ZBL": 5154.2, "Kr–C": 4565.0, "Molière": 5666.6}, {"distance_Å": 0.5, "r²SCAN": 3294.9, "LDA": 3282.8, "PBE0": 3292.7, "ωB97M-V": 3295.6, "Hartree–Fock": 3300.5, "MP2": 3296.3, "CCSD(T)": 3298.4, "ZBL": 3729.8, "Kr–C": 3267.8, "Molière": 4189.5}, {"distance_Å": 0.6, "r²SCAN": 1721.0, "LDA": 1712.9, "PBE0": 1719.9, "ωB97M-V": 1721.7, "Hartree–Fock": 1724.2, "MP2": 1718.6, "CCSD(T)": 1721.1, "ZBL": 2058.6, "Kr–C": 1765.2, "Molière": 2365.9}, {"distance_Å": 0.7, "r²SCAN": 974.8, "LDA": 968.5, "PBE0": 974.3, "ωB97M-V": 975.7, "Hartree–Fock": 979.0, "MP2": 972.3, "CCSD(T)": 974.9, "ZBL": 1197.8, "Kr–C": 1005.6, "Molière": 1377.3}, {"distance_Å": 0.8, "r²SCAN": 583.0, "LDA": 577.6, "PBE0": 582.8, "ωB97M-V": 584.0, "Hartree–Fock": 588.5, "MP2": 580.8, "CCSD(T)": 583.7, "ZBL": 724.9, "Kr–C": 595.1, "Molière": 819.1}, {"distance_Å": 0.9, "r²SCAN": 357.3, "LDA": 352.7, "PBE0": 357.5, "ωB97M-V": 358.7, "Hartree–Fock": 364.0, "MP2": 355.3, "CCSD(T)": 358.5, "ZBL": 452.6, "Kr–C": 362.0, "Molière": 495.0}, {"distance_Å": 1.0, "r²SCAN": 221.0, "LDA": 217.1, "PBE0": 221.4, "ωB97M-V": 222.9, "Hartree–Fock": 228.8, "MP2": 219.0, "CCSD(T)": 222.6, "ZBL": 290.1, "Kr–C": 224.7, "Molière": 302.9}, {"distance_Å": 1.1, "r²SCAN": 138.4, "LDA": 135.2, "PBE0": 138.9, "ωB97M-V": 140.2, "Hartree–Fock": 145.8, "MP2": 136.7, "CCSD(T)": 140.0, "ZBL": 190.3, "Kr–C": 141.6, "Molière": 187.2}, {"distance_Å": 1.2, "r²SCAN": 87.89, "LDA": 85.05, "PBE0": 88.32, "ωB97M-V": 89.54, "Hartree–Fock": 94.83, "MP2": 86.3, "CCSD(T)": 89.42, "ZBL": 127.4, "Kr–C": 90.28, "Molière": 116.7}, {"distance_Å": 1.3, "r²SCAN": 56.0, "LDA": 53.45, "PBE0": 56.33, "ωB97M-V": 57.41, "Hartree–Fock": 62.39, "MP2": 54.66, "CCSD(T)": 57.46, "ZBL": 86.87, "Kr–C": 58.08, "Molière": 73.23}, {"distance_Å": 1.4, "r²SCAN": 34.9, "LDA": 32.44, "PBE0": 35.11, "ωB97M-V": 36.05, "Hartree–Fock": 40.87, "MP2": 33.61, "CCSD(T)": 36.22, "ZBL": 60.27, "Kr–C": 37.64, "Molière": 46.23}, {"distance_Å": 1.5, "r²SCAN": 21.03, "LDA": 18.76, "PBE0": 21.22, "ωB97M-V": 22.16, "Hartree–Fock": 26.68, "MP2": 19.8, "CCSD(T)": 22.21, "ZBL": 42.46, "Kr–C": 24.53, "Molière": 29.34}, {"distance_Å": 1.6, "r²SCAN": 12.07, "LDA": 9.973, "PBE0": 12.26, "ωB97M-V": 13.19, "Hartree–Fock": 17.41, "MP2": 10.92, "CCSD(T)": 13.11, "ZBL": 30.33, "Kr–C": 16.07, "Molière": 18.7}, {"distance_Å": 1.8, "r²SCAN": 2.939, "LDA": 1.116, "PBE0": 3.154, "ωB97M-V": 4.039, "Hartree–Fock": 7.396, "MP2": 1.992, "CCSD(T)": 3.688, "ZBL": 16.04, "Kr–C": 6.982, "Molière": 7.684}, {"distance_Å": 2.0, "r²SCAN": -0.671, "LDA": -2.228, "PBE0": -0.465, "ωB97M-V": 0.413, "Hartree–Fock": 3.357, "MP2": -0.882, "CCSD(T)": -0.012, "ZBL": 8.822, "Kr–C": 3.073, "Molière": 3.197}, {"distance_Å": 2.2, "r²SCAN": -1.91, "LDA": -3.269, "PBE0": -1.621, "ωB97M-V": -0.676, "Hartree–Fock": 1.25, "MP2": -2.613, "CCSD(T)": -1.215, "ZBL": 4.996, "Kr–C": 1.366, "Molière": 1.343}], "closest_approach": {"about": "The turning point of a head-on collision with that energy in the centre-of-mass frame, by interpolating each method's energies.", "values": [{"energy_eV": 1, "distance_Å": {"r²SCAN": 1.883, "LDA": 1.805, "PBE0": 1.892, "ωB97M-V": 1.947, "MP2": 1.852, "CCSD(T)": 1.92, "ZBL": 2.806, "Kr–C": 2.278, "Molière": 2.269}, "formulas'_errors_in_%_of_r²SCAN's_distance": {"ZBL": 49.0, "Kr–C": 21.0, "Molière": 20.5}, "of_the_methods_but_Hartree–Fock": {"spread_in_%_of_r²SCAN's_distance": 7.6, "against_ZBL": "all stop the atoms closer together"}}, {"energy_eV": 3, "distance_Å": {"r²SCAN": 1.798, "LDA": 1.737, "PBE0": 1.806, "ωB97M-V": 1.839, "Hartree–Fock": 2.025, "MP2": 1.761, "CCSD(T)": 1.825, "ZBL": 2.386, "Kr–C": 2.006, "Molière": 2.015}, "formulas'_errors_in_%_of_r²SCAN's_distance": {"ZBL": 32.7, "Kr–C": 11.6, "Molière": 12.1}, "of_the_methods_but_Hartree–Fock": {"spread_in_%_of_r²SCAN's_distance": 5.7, "against_ZBL": "all stop the atoms closer together"}}, {"energy_eV": 10, "distance_Å": {"r²SCAN": 1.632, "LDA": 1.6, "PBE0": 1.635, "ωB97M-V": 1.651, "Hartree–Fock": 1.728, "MP2": 1.614, "CCSD(T)": 1.648, "ZBL": 1.957, "Kr–C": 1.713, "Molière": 1.74}, "formulas'_errors_in_%_of_r²SCAN's_distance": {"ZBL": 19.9, "Kr–C": 5.0, "Molière": 6.7}, "of_the_methods_but_Hartree–Fock": {"spread_in_%_of_r²SCAN's_distance": 3.1, "against_ZBL": "all stop the atoms closer together"}}, {"energy_eV": 30, "distance_Å": {"r²SCAN": 1.431, "LDA": 1.415, "PBE0": 1.432, "ωB97M-V": 1.438, "Hartree–Fock": 1.473, "MP2": 1.422, "CCSD(T)": 1.439, "ZBL": 1.603, "Kr–C": 1.453, "Molière": 1.495}, "formulas'_errors_in_%_of_r²SCAN's_distance": {"ZBL": 12.1, "Kr–C": 1.5, "Molière": 4.5}, "of_the_methods_but_Hartree–Fock": {"spread_in_%_of_r²SCAN's_distance": 1.7, "against_ZBL": "all stop the atoms closer together"}}, {"energy_eV": 100, "distance_Å": {"r²SCAN": 1.171, "LDA": 1.165, "PBE0": 1.172, "ωB97M-V": 1.175, "Hartree–Fock": 1.187, "MP2": 1.168, "CCSD(T)": 1.175, "ZBL": 1.263, "Kr–C": 1.177, "Molière": 1.233}, "formulas'_errors_in_%_of_r²SCAN's_distance": {"ZBL": 7.8, "Kr–C": 0.5, "Molière": 5.3}, "of_the_methods_but_Hartree–Fock": {"spread_in_%_of_r²SCAN's_distance": 0.9, "against_ZBL": "all stop the atoms closer together"}}, {"energy_eV": 300, "distance_Å": {"r²SCAN": 0.936, "LDA": 0.933, "PBE0": 0.936, "ωB97M-V": 0.937, "Hartree–Fock": 0.941, "MP2": 0.935, "CCSD(T)": 0.937, "ZBL": 0.992, "Kr–C": 0.939, "Molière": 1.002}, "formulas'_errors_in_%_of_r²SCAN's_distance": {"ZBL": 6.0, "Kr–C": 0.3, "Molière": 7.0}, "of_the_methods_but_Hartree–Fock": {"spread_in_%_of_r²SCAN's_distance": 0.4, "against_ZBL": "all stop the atoms closer together"}}, {"energy_eV": 1000, "distance_Å": {"r²SCAN": 0.695, "LDA": 0.694, "PBE0": 0.695, "ωB97M-V": 0.695, "Hartree–Fock": 0.696, "MP2": 0.695, "CCSD(T)": 0.695, "ZBL": 0.735, "Kr–C": 0.701, "Molière": 0.761}, "formulas'_errors_in_%_of_r²SCAN's_distance": {"ZBL": 5.7, "Kr–C": 0.8, "Molière": 9.5}, "of_the_methods_but_Hartree–Fock": {"spread_in_%_of_r²SCAN's_distance": 0.2, "against_ZBL": "all stop the atoms closer together"}}, {"energy_eV": 3000, "distance_Å": {"r²SCAN": 0.514, "LDA": 0.513, "PBE0": 0.514, "ωB97M-V": 0.514, "Hartree–Fock": 0.514, "MP2": 0.514, "CCSD(T)": 0.514, "ZBL": 0.535, "Kr–C": 0.513, "Molière": 0.558}, "formulas'_errors_in_%_of_r²SCAN's_distance": {"ZBL": 4.2, "Kr–C": -0.1, "Molière": 8.5}, "of_the_methods_but_Hartree–Fock": {"spread_in_%_of_r²SCAN's_distance": 0.1, "against_ZBL": "all stop the atoms closer together"}}]}, "momentum_transfer_cross_section": {"about": "The classical scattering integral of 1 − cos θ over the impact area, at that energy in the centre-of-mass frame, by our own quadrature. A calculated curve counts only where it's positive, so the pair's attraction is left out. The nuclear stopping is the energy that the moving atom loses to one at rest, integrated over the impact area, and so is that area times half its loss in a head-on collision. It's for the elements' mean masses, and leaves out electronic stopping.", "values": [{"energy_eV": 100, "area_Å²": {"r²SCAN": 4.93, "LDA": 4.88, "PBE0": 4.94, "ωB97M-V": 4.96, "MP2": 4.9, "CCSD(T)": 4.97, "ZBL": 5.77, "Kr–C": 4.94, "Molière": 5.35}, "formulas'_errors_in_%_of_r²SCAN's_area": {"ZBL": 16.9, "Kr–C": 0.1, "Molière": 8.4}, "nuclear_stopping": {"Y on Ta": {"energy_in_the_laboratory_eV": 149, "eV_Å²": {"r²SCAN": 325.0, "ZBL": 380.0}}, "Ta on Y": {"energy_in_the_laboratory_eV": 304, "eV_Å²": {"r²SCAN": 662.0, "ZBL": 773.0}}}}, {"energy_eV": 300, "area_Å²": {"r²SCAN": 3.22, "LDA": 3.2, "PBE0": 3.23, "ωB97M-V": 3.23, "MP2": 3.21, "CCSD(T)": 3.23, "ZBL": 3.63, "Kr–C": 3.23, "Molière": 3.62}, "formulas'_errors_in_%_of_r²SCAN's_area": {"ZBL": 12.6, "Kr–C": 0.1, "Molière": 12.4}, "nuclear_stopping": {"Y on Ta": {"energy_in_the_laboratory_eV": 447, "eV_Å²": {"r²SCAN": 637.0, "ZBL": 717.0}}, "Ta on Y": {"energy_in_the_laboratory_eV": 911, "eV_Å²": {"r²SCAN": 1300.0, "ZBL": 1460.0}}}}, {"energy_eV": 1000, "area_Å²": {"r²SCAN": 1.85, "LDA": 1.84, "PBE0": 1.85, "ωB97M-V": 1.85, "MP2": 1.84, "CCSD(T)": 1.85, "ZBL": 2.05, "Kr–C": 1.86, "Molière": 2.17}, "formulas'_errors_in_%_of_r²SCAN's_area": {"ZBL": 11.2, "Kr–C": 0.9, "Molière": 17.7}, "nuclear_stopping": {"Y on Ta": {"energy_in_the_laboratory_eV": 1491, "eV_Å²": {"r²SCAN": 1220.0, "ZBL": 1350.0}}, "Ta on Y": {"energy_in_the_laboratory_eV": 3035, "eV_Å²": {"r²SCAN": 2480.0, "ZBL": 2750.0}}}}, {"energy_eV": 3000, "area_Å²": {"r²SCAN": 1.03, "LDA": 1.02, "PBE0": 1.03, "ωB97M-V": 1.03, "MP2": 1.03, "CCSD(T)": 1.03, "ZBL": 1.13, "Kr–C": 1.04, "Molière": 1.23}, "formulas'_errors_in_%_of_r²SCAN's_area": {"ZBL": 10.3, "Kr–C": 1.0, "Molière": 19.9}, "nuclear_stopping": {"Y on Ta": {"energy_in_the_laboratory_eV": 4474, "eV_Å²": {"r²SCAN": 2030.0, "ZBL": 2240.0}}, "Ta on Y": {"energy_in_the_laboratory_eV": 9106, "eV_Å²": {"r²SCAN": 4130.0, "ZBL": 4550.0}}}}]}, "electronic_states": {"about": "In r²SCAN. The screening is the energy as a share of the bare nuclei's repulsion. The spin is the excess of electrons with one spin over those with the other, or 2S. Where S² is well over S(S + 1), the determinant mixes several spin states, and its spin needn't be the true ground state's. Other methods' spins are given where their lowest configuration's differs. A dipole is positive if the second atom's end is. The next configuration's energy is over the lowest's, and is given only where one that was run lies within 1 eV. It has to differ in its numbers of σ, π, δ or φ electrons, or of doubly filled orbitals.", "values": [{"distance_Å": 0.35, "screening": 0.0821, "electrons": "40 σ, 46 π, 22 δ, 4 φ", "spin": 4, "S²": 6.0, "highest_filled_level_eV": -3.41, "dipole_D": -2.5, "next_configuration_eV": 0.86, "starts_tried": 16}, {"distance_Å": 0.4, "screening": 0.0643, "electrons": "40 σ, 48 π, 20 δ, 4 φ", "spin": 0, "S²": 0.0, "highest_filled_level_eV": -5.06, "dipole_D": 0.08, "starts_tried": 12}, {"distance_Å": 0.45, "screening": 0.051, "electrons": "40 σ, 48 π, 20 δ, 4 φ", "spin": 0, "S²": 0.0, "highest_filled_level_eV": -5.85, "dipole_D": 2.36, "starts_tried": 10}, {"distance_Å": 0.5, "screening": 0.0402, "electrons": "40 σ, 48 π, 20 δ, 4 φ", "spin": 0, "S²": 0.0, "highest_filled_level_eV": -6.28, "dipole_D": -0.88, "starts_tried": 8}, {"distance_Å": 0.6, "screening": 0.0252, "electrons": "40 σ, 48 π, 20 δ, 4 φ", "spin": 0, "S²": 0.0, "highest_filled_level_eV": -6.25, "dipole_D": -1.66, "starts_tried": 8}, {"distance_Å": 0.7, "screening": 0.0166, "electrons": "40 σ, 48 π, 20 δ, 4 φ", "spin": 0, "S²": 0.0, "highest_filled_level_eV": -5.87, "dipole_D": -1.45, "starts_tried": 7}, {"distance_Å": 0.8, "screening": 0.0114, "electrons": "40 σ, 48 π, 20 δ, 4 φ", "spin": 0, "S²": 0.0, "highest_filled_level_eV": -5.47, "dipole_D": -1.11, "starts_tried": 10}, {"distance_Å": 0.9, "screening": 0.00784, "electrons": "41 σ, 47 π, 20 δ, 4 φ", "spin": 2, "S²": 2.01, "highest_filled_level_eV": -4.73, "dipole_D": -0.57, "spin_in_other_methods": {"ωB97M-V": 0, "Hartree–Fock": 0, "CCSD(T)": 0}, "next_configuration_eV": 0.23, "starts_tried": 13}, {"distance_Å": 1.0, "screening": 0.00539, "electrons": "42 σ, 46 π, 20 δ, 4 φ", "spin": 2, "S²": 2.01, "highest_filled_level_eV": -5.05, "dipole_D": -0.36, "next_configuration_eV": 0.94, "starts_tried": 17}, {"distance_Å": 1.1, "screening": 0.00371, "electrons": "42 σ, 46 π, 20 δ, 4 φ", "spin": 2, "S²": 2.01, "highest_filled_level_eV": -4.78, "dipole_D": -0.39, "next_configuration_eV": 0.97, "starts_tried": 17}, {"distance_Å": 1.2, "screening": 0.00257, "electrons": "42 σ, 46 π, 20 δ, 4 φ", "spin": 2, "S²": 2.01, "highest_filled_level_eV": -4.05, "dipole_D": -0.4, "next_configuration_eV": 0.57, "starts_tried": 19}, {"distance_Å": 1.3, "screening": 0.00178, "electrons": "42 σ, 47 π, 19 δ, 4 φ", "spin": 2, "S²": 2.01, "highest_filled_level_eV": -3.61, "dipole_D": -0.41, "next_configuration_eV": 0.22, "starts_tried": 20}, {"distance_Å": 1.4, "screening": 0.00119, "electrons": "42 σ, 48 π, 18 δ, 4 φ", "spin": 0, "S²": 1.01, "highest_filled_level_eV": -3.73, "dipole_D": -0.56, "spin_in_other_methods": {"LDA": 2, "PBE0": 2, "ωB97M-V": 2, "Hartree–Fock": 2, "MP2": 2, "CCSD(T)": 2}, "next_configuration_eV": 0.3, "starts_tried": 20}, {"distance_Å": 1.5, "screening": 0.000769, "electrons": "42 σ, 48 π, 18 δ, 4 φ", "spin": 0, "S²": 1.01, "highest_filled_level_eV": -3.58, "dipole_D": -0.82, "spin_in_other_methods": {"LDA": 2, "PBE0": 2, "ωB97M-V": 2, "Hartree–Fock": 2, "MP2": 2, "CCSD(T)": 2}, "next_configuration_eV": 0.54, "starts_tried": 18}, {"distance_Å": 1.6, "screening": 0.000471, "electrons": "42 σ, 48 π, 18 δ, 4 φ", "spin": 0, "S²": 1.01, "highest_filled_level_eV": -3.28, "dipole_D": -1.19, "spin_in_other_methods": {"LDA": 2, "PBE0": 2, "ωB97M-V": 2, "Hartree–Fock": 2, "MP2": 2, "CCSD(T)": 2}, "next_configuration_eV": 0.52, "starts_tried": 17}, {"distance_Å": 1.8, "screening": 0.000129, "electrons": "42 σ, 48 π, 18 δ, 4 φ", "spin": 0, "S²": 1.01, "highest_filled_level_eV": -2.85, "dipole_D": -2.23, "spin_in_other_methods": {"LDA": 2, "PBE0": 2, "ωB97M-V": 2, "Hartree–Fock": 2, "CCSD(T)": 2}, "next_configuration_eV": 0.24, "starts_tried": 19}, {"distance_Å": 2.0, "screening": -3.27e-05, "electrons": "43 σ, 48 π, 17 δ, 4 φ", "spin": 2, "S²": 2.05, "highest_filled_level_eV": -3.42, "dipole_D": -3.82, "spin_in_other_methods": {"Hartree–Fock": 6, "MP2": 0}, "next_configuration_eV": 0.49, "starts_tried": 21}, {"distance_Å": 2.2, "screening": -0.000103, "electrons": "43 σ, 48 π, 17 δ, 4 φ", "spin": 2, "S²": 2.07, "highest_filled_level_eV": -3.22, "dipole_D": -3.61, "spin_in_other_methods": {"Hartree–Fock": 6, "MP2": 0}, "next_configuration_eV": 0.4, "starts_tried": 24}]}, "convergence_with_the_basis": [{"distance_Å": 0.5, "r²SCAN_eV": {"double_zeta": 3316.5, "triple_zeta": 3294.9, "quadruple_zeta": 3288.9}, "triple_over_quadruple_in_%": 0.2}, {"distance_Å": 0.9, "r²SCAN_eV": {"double_zeta": 360.6, "triple_zeta": 357.3, "quadruple_zeta": 354.9}, "triple_over_quadruple_in_%": 0.7}, {"distance_Å": 1.4, "r²SCAN_eV": {"double_zeta": 35.1, "triple_zeta": 34.9, "quadruple_zeta": 34.44}, "triple_over_quadruple_in_%": 1.3}, {"distance_Å": 1.8, "r²SCAN_eV": {"double_zeta": 3.096, "triple_zeta": 2.939, "quadruple_zeta": 2.847}, "triple_over_quadruple_in_%": 3.2}], "against_VASP": {"about": "How close VASP's PAW files can come. These are other runs than those above: r²SCAN without spin and with Fermi smearing of 0.3 eV, for the pair and its atoms, so that both codes treat spin and occupations alike. The values are free energies. VASP had its PBE-made files, a cubic box of 11 Å and the stated cutoff. Its error is against PySCF with all electrons, and includes those of its frozen cores, its overlapping spheres, its cutoff and its box, and that of PySCF's basis. The box's reached 3.5% in tests with Cs, at 3 eV. VASP's error is given as a percentage only where the all-electron repulsion is over 3 eV. A null is a run that didn't converge or finish, as VASP's may not where its spheres overlap far.", "values": [{"distance_Å": 1.1, "all_electrons_eV": 137.7, "VASP_eV": {"Y_sv and Ta at 400 eV": 61.65, "Y_sv and Ta_pv at 400 eV": 121.2, "Y_sv_GW and Ta_sv_GW at 900 eV": 140.4}, "error_in_%": {"Y_sv and Ta at 400 eV": -55.2, "Y_sv and Ta_pv at 400 eV": -12.0, "Y_sv_GW and Ta_sv_GW at 900 eV": 2.0}}, {"distance_Å": 1.2, "all_electrons_eV": 87.01, "VASP_eV": {"Y_sv and Ta at 400 eV": 39.88, "Y_sv and Ta_pv at 400 eV": 85.9, "Y_sv_GW and Ta_sv_GW at 900 eV": 90.94}, "error_in_%": {"Y_sv and Ta at 400 eV": -54.2, "Y_sv and Ta_pv at 400 eV": -1.3, "Y_sv_GW and Ta_sv_GW at 900 eV": 4.5}}, {"distance_Å": 1.3, "all_electrons_eV": 54.85, "VASP_eV": {"Y_sv and Ta at 400 eV": 27.4, "Y_sv and Ta_pv at 400 eV": 60.53, "Y_sv_GW and Ta_sv_GW at 900 eV": 57.8}, "error_in_%": {"Y_sv and Ta at 400 eV": -50.0, "Y_sv and Ta_pv at 400 eV": 10.3, "Y_sv_GW and Ta_sv_GW at 900 eV": 5.4}}, {"distance_Å": 1.4, "all_electrons_eV": 33.93, "VASP_eV": {"Y_sv and Ta at 400 eV": 19.57, "Y_sv and Ta_pv at 400 eV": 39.93, "Y_sv_GW and Ta_sv_GW at 900 eV": 35.68}, "error_in_%": {"Y_sv and Ta at 400 eV": -42.3, "Y_sv and Ta_pv at 400 eV": 17.7, "Y_sv_GW and Ta_sv_GW at 900 eV": 5.1}}, {"distance_Å": 1.5, "all_electrons_eV": 20.2, "VASP_eV": {"Y_sv and Ta at 400 eV": 12.97, "Y_sv and Ta_pv at 400 eV": 24.09, "Y_sv_GW and Ta_sv_GW at 900 eV": 21.12}, "error_in_%": {"Y_sv and Ta at 400 eV": -35.8, "Y_sv and Ta_pv at 400 eV": 19.2, "Y_sv_GW and Ta_sv_GW at 900 eV": 4.5}}, {"distance_Å": 1.6, "all_electrons_eV": 11.26, "VASP_eV": {"Y_sv and Ta at 400 eV": 7.546, "Y_sv and Ta_pv at 400 eV": 13.17, "Y_sv_GW and Ta_sv_GW at 900 eV": 11.72}, "error_in_%": {"Y_sv and Ta at 400 eV": -33.0, "Y_sv and Ta_pv at 400 eV": 17.0, "Y_sv_GW and Ta_sv_GW at 900 eV": 4.1}}, {"distance_Å": 1.8, "all_electrons_eV": 1.903, "VASP_eV": {"Y_sv and Ta at 400 eV": 0.992, "Y_sv and Ta_pv at 400 eV": 2.114, "Y_sv_GW and Ta_sv_GW at 900 eV": 2.017}}, {"distance_Å": 2.0, "all_electrons_eV": -1.65, "VASP_eV": {"Y_sv and Ta at 400 eV": -1.801, "Y_sv and Ta_pv at 400 eV": -1.623, "Y_sv_GW and Ta_sv_GW at 900 eV": -1.644}}, {"distance_Å": 2.2, "all_electrons_eV": -2.877, "VASP_eV": {"Y_sv and Ta at 400 eV": -2.902, "Y_sv and Ta_pv at 400 eV": -2.842, "Y_sv_GW and Ta_sv_GW at 900 eV": -2.893}}, {"distance_Å": 2.4, "all_electrons_eV": -3.149, "VASP_eV": {"Y_sv and Ta at 400 eV": -3.16, "Y_sv and Ta_pv at 400 eV": -3.114, "Y_sv_GW and Ta_sv_GW at 900 eV": -3.151}}]}, "notes_on_the_results": {"doubts": ["At 2.2 Å a coupled-cluster amplitude is over 0.25, so one determinant describes the pair poorly, and MP2 and CCSD(T) are less sure there.", "At 1.5, 1.6, 1.8 Å MP2 is over 1.5 eV and over 10% from CCSD(T), so its second order isn't enough there."]}, "run_times": ["a free atom's levels in PySCF, in r²SCAN and then Hartree–Fock, to choose its frozen core, 2 runs (1 atoms): 4 to 37 s each on 16 vCPUs (AMD EPYC).", "all-electron runs of a free atom in PySCF: a search of its configurations in r²SCAN, and then LDA, PBE0, ωB97M-V, Hartree–Fock, MP2 and CCSD(T), 2 runs (1 atoms): 101 to 904 s each on 16 vCPUs (AMD EPYC).", "all-electron runs of the pair at each distance in PySCF: a search of its configurations in r²SCAN, and then LDA, PBE0, ωB97M-V, Hartree–Fock, MP2 and CCSD(T) (2 atoms): 20,212 s on 32 vCPUs (Intel Xeon).", "a search of the pair's configurations, in all-electron Hartree–Fock in PySCF (2 atoms): 7,431 s on 32 vCPUs (Intel Xeon).", "all-electron runs of a free atom in PySCF, from each high-spin filling of its s and d orbitals: r²SCAN, LDA, PBE0, ωB97M-V, Hartree–Fock, MP2 and CCSD(T), 2 runs (1 atoms): 120 to 294 s each on 16 vCPUs (AMD EPYC).", "all-electron r²SCAN single points without spin in PySCF, of the pair and its atoms (2 atoms): 584 s on 16 vCPUs (AMD EPYC)."]}